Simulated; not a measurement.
{"material": "amorphous SiO₂/largely crystalline HfO₂ with an oxide layer of 75% La and 25% Sm", "family": "dipole layers between amorphous silica and largely crystalline hafnia", "design": {"dopant": "La", "codopant": "Sm", "share": 25}, "added_cations_1e14_per_cm2": {"La": 5.44, "Sm": 1.81}, "method": "Learned potentials made this structure. NEP89 quenched the two films, and PET-MAD relaxed them, and then, with every mass set to 25 u, melted the middle of the stack at 5000 K, held it at 3200 K for 4.5 ps, cooled it to 1400 K in 9 ps and then to 100 K, and relaxed it. r²SCAN in our DFT code at 500 eV (PAW, Γ point, dipole correction) then relaxed it for up to 12 steps, towards 0.12 eV/Å. Atoms tagged 0 stayed where the potentials put them, and those tagged 2 moved as one body. The undoped stacks' and crystalline oxides' values were calculated beforehand in our DFT code, with the same PAW files. A threshold shift is the vacuum step of a blank, which is the same stack with a layer of HfO₂, less this stack's. The learned potential is poor for open 4f shells, so it melted Y in place of Sm, and only the DFT relaxation tells the two apart. There Sm is trivalent, with its 4f electrons held in the core, so their levels are left out of the gap.", "check_against_measurements": "This method missed its check: for six elements, differences between mean shifts were 0.32 V off, where 0.25 was allowed and predicting no change gives 0.44. That supports a large change's direction, and not its size. The other quantities are unchecked. No measured shift was compared for Sm.", "limits": "There is no silicon channel, gate metal or fixed charge, and the layer was put at the interface by hand. The potentials have no explicit long-range electrostatics. PET-MAD's energies favour large dipoles more than r²SCAN's do, so it probably exaggerates differences between layers. The slab's free faces can set its gap. The melt's height is fixed by an assumed volume for each oxide, which the added thickness mostly repeats.", "note": "This is one small glass. Its step scatters from glass to glass by 0.6 to 1.2 V, depending on the layer, so only the mean of many is a prediction. A state's shares are as our DFT code divides it among the atoms, and another division would give other shares.", "caution": "Some of these results are doubtful; see the notes after them.", "zero_of_the_shifts": "The blank only adds HfO₂ to HfO₂, which should shift nothing, yet its vacuum step lies 0.26 ± 0.05 V from that of the stack with no layer, for an unknown cause. So the zero of these shifts is unsure by about that much, and those from the blank were mostly more negative than the measured ones.", "threshold_shift_of_all_cells_V": {"mean": -0.629, "standard_error": 0.072, "cells": 127, "mean_from_the_stack_with_no_layer": -0.373}, "r2SCAN": {"vacuum_step_hafnia_less_silica_eV": -0.656, "slab_gap_eV": 4.076, "highest_filled_state_shares": {"O": 0.96, "Si": 0.01, "Hf": 0.02, "La": 0.01, "Sm": 0.01}, "lowest_empty_state_shares": {"O": 0.39, "Si": 0.0, "Hf": 0.6, "La": 0.0, "Sm": 0.0}, "threshold_shift_V": -0.983, "largest_force_left_eV_per_angstrom": 0.113, "dopants": {"La": {"effective_coordination_number": 5.39, "oxygen_bond_angstrom": 2.425, "share_of_its_oxygens_on_Si": 0.52, "share_of_its_oxygens_on_Hf": 0.52}, "Sm": {"effective_coordination_number": 5.46, "oxygen_bond_angstrom": 2.299, "share_of_its_oxygens_on_Si": 0.42, "share_of_its_oxygens_on_Hf": 0.58}}, "Si_O_Si_bridges": 40, "oxygens_on_one_Si": 16, "O_O_bonds": 0}, "HSE06_on_that_structure": {"vacuum_step_hafnia_less_silica_eV": -0.745, "slab_gap_eV": 5.112}, "structure_from_the_learned_potentials": {"cell_angstrom": [10.5, 10.5, 29.0], "elements": "O O Si O Si O Si O O O O Si O Si O O Si O O O O O O Si O O O O Si O O O Si Si Si O O Si O O Si O Si O O Si Si O O Si O Si Si O Si Si O O O O O O O O O O O Si O O Si Si O O Hf Hf O O O Hf Hf O O O O Hf Hf O Hf O Hf Hf O O O O O O O Hf Hf O O O O O O O O O Hf Hf O O O Hf Hf O O Hf O Hf O O O O Hf O Hf Hf O Hf Hf O O O O O Hf O Hf O O O O O La O O O O O O O Sm O La O O La Sm La La La", "tags": "00001100111011010101000000110000100001011011001110101111010001100100101011122122111212212221211121221111211112211212122221222111222112221212122111111111111111111111", "positions_angstrom": [[2.664, 7.051, 7.415], [5.564, 3.476, 7.886], [6.219, 0.589, 6.916], [2.446, 10.055, 8.826], [1.127, 5.382, 12.454], [7.403, 9.96, 10.059], [6.163, 3.412, 6.386], [1.375, 8.033, 5.382], [9.307, 7.467, 12.655], [6.461, 6.675, 9.876], [3.911, 5.921, 14.685], [8.824, 4.387, 7.204], [5.065, 6.653, 12.327], [4.553, 2.186, 11.426], [7.292, 1.156, 8.028], [2.418, 5.53, 17.625], [5.41, 6.345, 5.892], [3.94, 7.015, 9.844], [6.736, 7.254, 5.583], [9.724, 0.189, 9.246], [0.376, 8.959, 7.634], [8.032, 5.595, 7.884], [9.531, 3.603, 8.444], [0.558, 3.048, 8.466], [3.46, 4.846, 8.465], [6.916, 9.828, 6.182], [8.108, 3.202, 14.24], [5.217, 0.812, 10.824], [0.179, 8.973, 6.035], [4.008, 6.889, 5.198], [3.392, 2.081, 8.486], [5.607, 4.732, 5.568], [1.532, 2.533, 11.525], [7.649, 8.38, 6.374], [3.836, 6.4, 8.342], [9.908, 4.815, 6.063], [5.872, 1.86, 5.919], [4.756, 7.106, 13.921], [5.21, 6.528, 7.491], [0.72, 9.134, 10.449], [8.048, 3.338, 15.852], [7.77, 8.082, 7.984], [5.274, 7.192, 10.811], [8.97, 6.905, 10.079], [9.162, 8.438, 5.736], [3.307, 0.58, 7.864], [7.81, 6.798, 8.964], [10.246, 5.208, 11.635], [1.121, 2.899, 9.971], [0.934, 4.253, 5.958], [7.707, 5.352, 11.89], [4.21, 3.451, 8.75], [8.159, 0.782, 9.388], [2.024, 6.587, 11.948], [0.673, 9.797, 8.992], [6.217, 10.095, 11.182], [0.987, 2.714, 5.336], [4.621, 3.386, 10.31], [1.383, 4.032, 7.487], [1.86, 5.415, 5.324], [4.829, 0.07, 7.612], [1.794, 3.895, 12.39], [8.175, 1.852, 10.592], [2.594, 0.757, 6.409], [7.766, 3.491, 6.404], [0.455, 1.604, 12.27], [0.278, 0.039, 5.529], [2.464, 6.873, 5.795], [5.226, 8.809, 11.005], [0.528, 1.597, 7.718], [8.985, 6.254, 11.608], [1.073, 1.298, 6.188], [4.948, 3.422, 20.155], [10.142, 3.425, 20.139], [8.992, 5.205, 19.68], [2.44, 8.655, 23.381], [0.969, 8.658, 21.988], [8.807, 8.127, 15.461], [8.94, 8.666, 21.78], [2.442, 1.653, 23.38], [8.762, 8.505, 19.58], [10.126, 8.572, 18.125], [3.779, 8.427, 13.852], [1.294, 10.407, 23.802], [0.864, 9.098, 13.511], [2.441, 5.151, 23.378], [10.357, 3.405, 22.265], [1.78, 3.534, 15.844], [7.694, 5.157, 23.365], [3.739, 6.904, 23.751], [5.104, 6.906, 22.275], [3.565, 1.809, 19.712], [3.738, 10.404, 23.756], [10.121, 1.568, 18.126], [2.373, 6.769, 19.81], [7.41, 9.167, 18.242], [8.94, 1.656, 21.783], [9.623, 3.27, 16.247], [0.972, 5.154, 21.982], [5.102, 10.406, 22.278], [3.714, 5.129, 19.513], [7.053, 1.262, 19.095], [4.72, 10.312, 20.022], [4.746, 8.515, 17.981], [3.686, 8.66, 21.795], [6.972, 10.08, 12.59], [10.178, 6.97, 20.15], [7.77, 3.663, 19.265], [4.681, 1.74, 18.05], [6.216, 8.657, 21.982], [5.105, 3.405, 22.275], [10.387, 7.666, 14.477], [9.758, 10.375, 20.06], [6.218, 1.654, 21.988], [10.227, 5.383, 18.108], [10.359, 6.906, 22.264], [3.656, 8.42, 19.678], [8.991, 6.909, 23.733], [6.548, 10.404, 23.8], [7.693, 8.657, 23.367], [8.944, 5.158, 21.78], [2.233, 5.423, 15.593], [1.294, 3.406, 23.802], [8.989, 10.408, 23.743], [3.69, 1.652, 21.794], [2.476, 3.461, 19.351], [0.703, 10.349, 18.225], [2.055, 0.588, 19.428], [7.696, 1.655, 23.371], [10.356, 10.408, 22.268], [3.738, 3.401, 23.751], [5.822, 10.393, 18.177], [8.867, 1.799, 19.667], [6.218, 5.157, 21.981], [6.549, 3.409, 23.796], [1.296, 6.903, 23.796], [4.87, 6.868, 20.157], [8.989, 3.407, 23.736], [1.018, 6.985, 18.31], [3.69, 5.152, 21.795], [6.208, 3.192, 18.091], [0.972, 1.657, 21.986], [6.55, 6.908, 23.795], [5.354, 10.283, 16.221], [5.431, 2.682, 12.639], [9.186, 0.336, 14.147], [0.26, 1.821, 14.784], [0.778, 5.704, 14.05], [7.75, 6.714, 19.225], [1.404, 0.239, 16.378], [2.974, 1.752, 11.606], [7.15, 2.143, 16.56], [2.184, 8.764, 18.225], [7.275, 4.59, 16.614], [0.79, 3.496, 17.861], [5.996, 7.504, 14.874], [3.24, 9.285, 16.054], [5.099, 4.946, 18.046], [1.242, 7.24, 16.071], [2.548, 8.714, 11.824], [7.454, 3.278, 12.233], [9.51, 10.088, 12.024], [7.273, 9.806, 14.937], [6.48, 6.759, 17.198]]}, "structure_after_r2SCAN": {"cell_angstrom": [10.5, 10.5, 29.0], "elements": "O O Si O Si O Si O O O O Si O Si O O Si O O O O O O Si O O O O Si O O O Si Si Si O O Si O O Si O Si O O Si Si O O Si O Si Si O Si Si O O O O O O O O O O O Si O O Si Si O O Hf Hf O O O Hf Hf O O O O Hf Hf O Hf O Hf Hf O O O O O O O Hf Hf O O O O O O O O O Hf Hf O O O Hf Hf O O Hf O Hf O O O O Hf O Hf Hf O Hf Hf O O O O O Hf O Hf O O O O O La O O O O O O O Sm O La O O La Sm La La La", "tags": "00001100111011010101000000110000100001011011001110101111010001100100101011122122111212212221211121221111211112211212122221222111222112221212122111111111111111111111", "positions_angstrom": [[2.664, 7.051, 7.415], [5.564, 3.476, 7.886], [6.219, 0.589, 6.916], [2.446, 10.055, 8.826], [1.161, 5.304, 12.365], [7.435, 9.934, 10.013], [6.163, 3.412, 6.386], [1.375, 8.033, 5.382], [9.398, 7.464, 12.613], [6.481, 6.603, 9.816], [4.074, 5.801, 14.567], [8.824, 4.387, 7.204], [5.11, 6.53, 12.211], [4.547, 2.144, 11.41], [7.292, 1.156, 8.028], [2.659, 5.473, 17.422], [5.41, 6.345, 5.892], [3.977, 7.068, 9.804], [6.736, 7.254, 5.583], [9.757, 0.161, 9.228], [0.376, 8.959, 7.634], [8.032, 5.595, 7.884], [9.531, 3.603, 8.444], [0.558, 3.048, 8.466], [3.46, 4.846, 8.465], [6.916, 9.828, 6.182], [8.33, 2.865, 14.05], [5.258, 0.793, 10.797], [0.179, 8.973, 6.035], [4.008, 6.889, 5.198], [3.392, 2.081, 8.486], [5.607, 4.732, 5.568], [1.535, 2.449, 11.468], [7.649, 8.38, 6.374], [3.836, 6.4, 8.342], [9.908, 4.815, 6.063], [5.872, 1.86, 5.919], [4.853, 7.003, 13.784], [5.21, 6.528, 7.491], [0.736, 9.036, 10.391], [8.229, 3.156, 15.649], [7.77, 8.082, 7.984], [5.33, 7.164, 10.754], [8.988, 6.926, 10.064], [9.162, 8.438, 5.736], [3.307, 0.58, 7.864], [7.836, 6.797, 8.952], [10.27, 5.186, 11.552], [1.143, 2.902, 9.947], [0.934, 4.253, 5.958], [7.731, 5.412, 11.914], [4.21, 3.451, 8.75], [8.193, 0.75, 9.35], [2.142, 6.394, 11.782], [0.695, 9.775, 8.983], [6.272, 10.087, 11.154], [0.987, 2.714, 5.336], [4.643, 3.36, 10.305], [1.383, 4.032, 7.487], [1.86, 5.415, 5.324], [4.829, 0.07, 7.612], [1.731, 3.77, 12.401], [8.212, 1.838, 10.516], [2.594, 0.757, 6.409], [7.766, 3.491, 6.404], [0.465, 1.468, 12.136], [0.278, 0.039, 5.529], [2.464, 6.873, 5.795], [5.326, 8.767, 11.012], [0.528, 1.597, 7.718], [9.031, 6.254, 11.584], [1.073, 1.298, 6.188], [5.195, 3.361, 19.871], [10.307, 3.304, 19.879], [9.213, 5.121, 19.411], [2.626, 8.586, 23.116], [1.156, 8.589, 21.723], [8.836, 7.826, 15.439], [9.127, 8.597, 21.515], [2.628, 1.584, 23.116], [8.938, 8.434, 19.304], [10.285, 8.475, 17.859], [3.864, 8.304, 13.726], [1.48, 10.337, 23.537], [1.041, 8.956, 13.388], [2.627, 5.082, 23.114], [10.544, 3.335, 22.0], [1.978, 3.432, 15.621], [7.881, 5.088, 23.1], [3.925, 6.835, 23.486], [5.29, 6.836, 22.01], [3.752, 1.817, 19.457], [3.924, 10.335, 23.491], [10.061, 1.399, 17.776], [2.592, 6.726, 19.583], [7.584, 9.177, 17.999], [9.127, 1.586, 21.518], [9.796, 3.244, 16.039], [1.159, 5.085, 21.717], [5.288, 10.336, 22.013], [3.95, 5.115, 19.252], [7.129, 1.217, 18.953], [4.785, 10.284, 19.742], [4.917, 8.449, 17.72], [3.873, 8.59, 21.53], [7.049, 10.117, 12.545], [10.376, 6.907, 19.898], [7.987, 3.603, 18.942], [4.831, 1.719, 17.777], [6.402, 8.587, 21.717], [5.291, 3.335, 22.01], [10.488, 7.623, 14.444], [9.989, 10.3, 19.813], [6.405, 1.584, 21.724], [10.502, 5.274, 17.903], [10.546, 6.836, 21.999], [3.876, 8.34, 19.429], [9.178, 6.84, 23.468], [6.734, 10.334, 23.535], [7.88, 8.588, 23.102], [9.13, 5.088, 21.515], [2.376, 5.322, 15.434], [1.48, 3.336, 23.537], [9.176, 10.339, 23.478], [3.876, 1.583, 21.53], [2.707, 3.528, 19.305], [0.796, 10.305, 17.934], [2.085, 1.034, 18.783], [7.882, 1.585, 23.106], [10.542, 10.339, 22.003], [3.925, 3.332, 23.486], [5.957, 10.359, 17.941], [8.974, 1.711, 19.405], [6.405, 5.088, 21.716], [6.735, 3.34, 23.531], [1.483, 6.834, 23.531], [5.108, 6.811, 19.915], [9.175, 3.338, 23.471], [1.212, 6.921, 18.111], [3.876, 5.082, 21.53], [6.361, 3.138, 17.846], [1.158, 1.587, 21.721], [6.736, 6.838, 23.53], [5.466, 10.259, 15.997], [5.353, 2.632, 12.67], [9.412, 0.0, 14.126], [0.36, 1.754, 14.609], [0.843, 5.696, 13.948], [7.994, 6.638, 18.905], [1.471, 0.115, 16.079], [2.978, 1.684, 11.52], [7.368, 1.968, 16.401], [2.321, 8.83, 18.146], [7.38, 4.427, 16.252], [1.065, 3.237, 17.746], [6.128, 7.454, 14.651], [3.374, 9.237, 15.856], [5.328, 4.914, 17.779], [1.432, 7.204, 15.94], [2.599, 8.57, 11.725], [7.421, 3.256, 12.127], [9.569, 9.966, 11.936], [7.424, 9.691, 14.865], [6.772, 6.652, 16.843]]}, "notes_on_the_results": {"known_limit": "Where our DFT code holds a lanthanide's 4f shell in the core, it uses pslibrary's PAW files with an added f projector. That projector was set by agreement with VASP, so a repeat in VASP isn't wholly independent. "}, "run_times": ["melt and quench of 2 cells with the learned potential PET-MAD, 64 runs (164 atoms): 2,258 to 6,462 s each on 4 vCPUs (AMD EPYC, Intel Xeon).", "r²SCAN relaxation in our DFT code, 128 runs (164 atoms): 135 to 974 s each on 16 vCPUs (AMD EPYC, Intel Xeon).", "HSE06 single point in our DFT code, 4 runs (164 atoms): 419 to 680 s each on 16 vCPUs (AMD EPYC, Intel Xeon)."]}